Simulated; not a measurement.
{"formula": "Y4AlS3", "space_group": "Cmmm", "property": "orbital make-up of the electronic states", "method": {"name": "r²SCAN, with Löwdin's projections of the states", "program": "our DFT code", "known_error": "In our tests on 61 crystals, our DFT code and VASP agreed within 0.05 eV on a centre and 1 point on a share nine times in ten, but another choice of orbitals often changes a share by 10 to 60% of itself, and typically moves a centre by 0.1 eV, or by 0.3 for an early metal's d and 0.7 for a metal's p."}, "notes": ["Our DFT code projects the states on free atoms' orbitals, made orthogonal by Löwdin's method, and our own script averages over energy, so counts and shares are approximate.", "A shell's centre is the mean energy of the middle 80% of its filled states, over all its element's atoms, and its marks are the means around their 10% and 90% points. Its count includes its share of the bonds, so a formally empty shell has one too.", "Energies are from the Fermi level, and states are counted down to −17 eV. A shell may have gaps between its marks, so its centre is a mean and needn't be a level. Weight in a distant band can pull a mark far out, and the centre too.", "Densities of states are of both spins, and are converged to about 5%, except beside narrow peaks and in dips. Those at the Fermi level are averaged over about 0.1 eV, so beside a steep edge they take in its tail.", "The rest of the states lies in shells that aren't named, such as most elements' outer s, or in no orbital, as between the atoms. Most metals' empty p shells aren't projected on, so their neighbours' counts and shares take in part of that weight.", "The d shell of Y is wide enough to take in part of the neighbours' states, so its weight in the filled states and at the Fermi level can be too high."], "values": {"filled_shells": {"Y 4d": {"electrons_per_atom": 2.1, "centre_eV": null, "lower_mark_eV": null, "upper_mark_eV": -0.5}, "Al 3p": {"electrons_per_atom": 2.4, "centre_eV": -1.28, "lower_mark_eV": -3.7, "upper_mark_eV": -0.6}, "S 3p": {"electrons_per_atom": 4.7, "centre_eV": -5.11, "lower_mark_eV": -6.2, "upper_mark_eV": -4.3}}, "states_at_the_fermi_level_per_eV_per_atom": 0.37, "mean_states_per_eV_per_atom_in_ranges_from_the_fermi_level": {"−1.5 to 0 eV": 0.48, "−0.3 to 0 eV": 0.29, "0 to 0.3 eV": 0.4, "0 to 1.5 eV": 0.49}, "shares_at_the_fermi_level_percent": {"Y 4d": 73, "Al 3p": 13, "S 3p": 7, "the rest": 7}, "states_at_the_fermi_level_per_eV_per_atom_of_its_element": {"Y 4d": 0.54, "Al 3p": 0.37, "S 3p": 0.069}}, "structure": {"cell": {"a": 8.18, "b": 11.398, "c": 3.897}, "sites": [["Y", "4g", 0.2421, 0, 0], ["Y", "4j", 0, 0.25, 0.5], ["Al", "2c", 0.5, 0, 0.5], ["S", "2d", 0, 0, 0.5], ["S", "4e", 0.25, 0.25, 0]], "relaxed_in": "r²SCAN", "starting_structure": "a calculated one from the Alexandria database"}, "ground_state": {"method": "r²SCAN", "program": "our DFT code", "energy_above_hull_meV_per_atom": 72, "magnetic_order": "none"}, "notes_on_the_results": {"notes": ["Part of Y 4d lies far down, among the s bands, which pull its lower mark down to −9.2 eV, and can pull its centre too, which comes out at −3.23 eV, so neither is given as a value.", "Within 1.5 eV of the Fermi level the density of states, per eV and atom and averaged over about 0.1 eV, is highest (0.77) at −1.40 eV. It stays above half of that from −1.63 to −0.73 eV, which reaches beyond those 1.5 eV. Within 1.5 eV of the Fermi level it is lowest (0.23) at −0.30 eV."]}, "run_times": {"this_property": ["Our DFT code, r²SCAN single point with density of states (8 atoms, 324 k-points, 1,700-point k-mesh for the density of states): 19 s on 16 vCPUs (Intel Xeon)."]}}